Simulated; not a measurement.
{"formula": "MgSiP2", "space_group": "Pna2_1", "property": "point defect", "of": {"defect": "Si on P's site", "site": ["P", "4a", 0.1029, 0.1458, 0.3997]}, "method": {"name": "DD-RSH-CAM supercell at one k-point, with the atoms held where r²SCAN left them after a search in PBEsol, and corrected for its size", "program": "VASP 6.6.1, with our DFT code for the band gap and the permittivities, and pydefect 0.10.1 for the correction"}, "notes": ["VASP then ran DD-RSH-CAM on four of the defect's structures and on the perfect cell, with the atoms held. Those are the states that were stable in r²SCAN or might become so, and the hybrid hasn't tested any other charge. The valence-band top is the perfect cell's highest level, moved by r²SCAN's step from its k-point to the true top, and the gap of 2.7 eV is DD-RSH-CAM's by our DFT code. DD-RSH-CAM's share of exact exchange falls from 100% at short range to 13% at long range, which is the inverse of the crystal's electronic permittivity, and is half way between at 0.4 Å.", "Only the nearest neighbours are listed, so longer bonds may be left out.", "The remaining notes are on the crystal's structure and ground state.", "The gap in r²SCAN is typically 20 to 30% too narrow, by our tests."], "caution": "Some of these results are doubtful; see the notes after them.", "structure": {"cell": {"a": 6.574, "b": 8.04, "c": 6.349}, "sites": [["Mg", "4a", 0.0881, 0.1205, 0], ["Si", "4a", 0.0694, 0.626, 0.0038], ["P", "4a", 0.0524, 0.6072, 0.3593], ["P", "4a", 0.1029, 0.1458, 0.3997]], "relaxed_in": "r²SCAN", "starting_structure": "a calculated one from the Alexandria database"}, "values": {"host_band_gap_eV": 2.72, "stable_charges": [1, 0, -1], "transition_levels": [{"charges": "+1/0", "above_valence_band_eV": 0.61, "below_conduction_band_eV": 2.11}, {"charges": "0/-1", "above_valence_band_eV": 1.24, "below_conduction_band_eV": 1.48}]}, "ground_state": {"method": "r²SCAN", "program": "our DFT code", "energy_above_hull_meV_per_atom": 0, "magnetic_order": "none"}, "notes_on_the_results": {"notes": ["Charges from +1 to −1 were calculated, in a supercell of 64 atoms whose images lie 12.2 Å apart. There, at one mean-value k-point, away from Γ, VASP relaxed ten defect structures with PBEsol, and then, with r²SCAN, the best at each charge that the defect held. A relaxation stops, often at its first step in the second functional, once it is predicted to gain under 4 meV more in the first or 8 meV in the second, and that gain is counted. One that runs out of steps may have up to 50 meV left. The size correction (after Kumagai and Oba) uses a static permittivity of 9.7 to 10.4 by axis. Of two sites it is on the one that is lowest at a charge of −1, by 0.06 eV in PBEsol. Its other charges were started only there, and on another site its levels may differ.", "As the Fermi level rises through the gap, the defect's charge goes from +1 to 0, then −1. (+1/0) lies 0.61 eV above the valence-band top and 2.11 eV below the conduction-band bottom. (0/−1) lies 1.24 eV above the valence-band top and 1.48 eV below the conduction-band bottom.", "Counting from the valence-band top, the study from r²SCAN's energies, in HSE06's gap of 2.5 eV, has (+1/0) at 0.48 eV; (0/−1) at 1.18 eV. That puts (+1/0) 2.07 eV and (0/−1) 1.36 eV below HSE06's conduction-band bottom.", "At a charge of −1, it has 2 Si at 2.29 Å and 2 Mg at 2.57 Å, where P had 2 Si at 2.26 Å and 2 Mg at 2.56 Å. At a charge of 0, with one unpaired electron and 54% of the atoms' spin on one Si, it has 2 Si at 2.32 Å and 2 Mg at 2.68 Å, where P had 2 Si at 2.26 Å and 2 Mg at 2.56 Å. At a charge of +1, it has 2 Si at 2.32 to 2.38 Å, 1 P at 2.42 Å and 1 Mg at 2.65 Å, where P had 2 Si at 2.26 Å and 2 Mg at 2.56 Å (of which 1 Mg is now 3.25 Å away), and lies 0.7 Å off the site, and one P atom has moved 0.7 Å towards the defect's site.", "Another form of this crystal is 2 meV per atom lower, so this one may be unstable to a distortion that this supercell can't hold."], "on_the_method": {"known_error": "This sort of defect wasn't checked systematically, but donors' levels deeper than 0.1 eV were 0.4 eV from measured ones on average, and anion vacancies' 0.2 eV."}}, "run_times": {"this_property": ["Our DFT code, r²SCAN DFPT permittivity and Born charges with their ground state (16 atoms, 48 k-points, 180-point k-mesh for the density and further k-points of its own for the field's response): 44 s on 16 vCPUs (AMD EPYC).", "Our DFT code, RPA@r²SCAN dielectric matrix at one q-point with its ground state (16 atoms, 2 k-points, 1,400 empty bands, 150 eV screening cutoff): 30 s on 16 vCPUs (AMD EPYC).", "Our DFT code, DD-RSH-CAM single point (16 atoms, 36 k-points): 94 s on 16 vCPUs (AMD EPYC).", "Our DFT code, DD-RSH-CAM's screened stand-in single point with band energies (16 atoms, 36 k-points, bands at 6 k-points): 2.0 min on 16 vCPUs (AMD EPYC).", "Our DFT code, r²SCAN single point (16 atoms, 36 k-points): 12 s on 4 vCPUs (AMD EPYC).", "Our DFT code, HSE06 single point with band energies (16 atoms, 36 k-points, bands at 6 k-points): 2.0 min on 16 vCPUs (AMD EPYC).", "Our DFT code, r²SCAN single point with band energies (16 atoms, 64 k-points, bands at 4 k-points): 15 s on 4 vCPUs (AMD EPYC).", "Our DFT code, r²SCAN DFPT Γ-point phonons, permittivity and Born charges with their ground state (16 atoms, 48 k-points, 180-point k-mesh for the density and further k-points of its own for the field's response): 90 s on 16 vCPUs (AMD EPYC).", "pydefect, finite-size charge corrections, 19 runs: 2 to 3 s each on 4 vCPUs, summing to 39 s.", "Its runs, timed or not, include those on the perfect crystal, and the semilocal search for the defect's structures."]}}